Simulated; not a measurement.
{"formula": "U2H2IBr3", "space_group": "P3m1", "property": "band gap", "method": {"name": "HSE06, without phonons or spin–orbit coupling", "program": "dft", "known_error": "We have no test on such magnets, and in our tests on four magnetic dioxides of actinides HSE06 missed the measured gap by 0.3 eV on average."}, "notes": ["Whether the gap is direct is judged in the zone of the magnetic cell, which is twice as large as the crystal's primitive cell and folds its bands.", "Spin–orbit coupling, which is left out, splits the 5f bands of uranium, and may change this gap markedly.", "HSE06 with spin–orbit coupling isn't set up here for magnets.", "The remaining notes are on the crystal's structure and ground state.", "A partly filled 5f shell has several states in r²SCAN, and a calculation can end in one that is up to 0.1 eV per atom above the lowest, with another gap and another ranking of the magnetic orders.", "The ground state's moments on uranium are the spins alone, without the orbital moments that spin–orbit coupling brings. The real moments on uranium, and their order, may be quite different, or they may vanish.", "r²SCAN puts the filled 5f levels of uranium too high and the empty ones too low, so the real gap may be much wider than r²SCAN's, as it was by 1.5 to 2 eV in our tests of three dioxides. Spin–orbit coupling, which is left out, splits the 5f bands of uranium, and may change the band gap markedly.", "r²SCAN+rVV10 can choose the wrong magnetic order, or give one to a crystal that really has none."], "caution": "Some of these results are doubtful; see the notes after them.", "structure": {"cell": {"a": 4.012, "c": 14.385}, "sites": [["U", "1a", 0, 0, 0], ["U", "1a", 0, 0, 0.4835], ["H", "1b", "1/3", "2/3", 0.4837], ["H", "1c", "2/3", "1/3", 0.9979], ["I", "1b", "1/3", "2/3", 0.8464], ["Br", "1b", "1/3", "2/3", 0.1346], ["Br", "1c", "2/3", "1/3", 0.3484], ["Br", "1c", "2/3", "1/3", 0.6189]], "relaxed_in": "r²SCAN+rVV10", "starting_structure": "a calculated one from the Open Quantum Materials Database"}, "values": {"band_gap_eV": 2.24, "gap_type": "indirect", "least_direct_gap_eV": 2.29, "band_gap_with_spin_orbit_eV": null}, "ground_state": {"method": "r²SCAN+rVV10", "program": "dft", "energy_above_hull_meV_per_atom": 0, "band_gap_eV": 1.09, "magnetic_order": "antiferromagnetic"}, "notes_on_the_results": {"notes": ["HSE06's state is the lower of two that were found with the d or f orbitals filled differently, by 6 meV per atom.", "The remaining notes are on the crystal's structure and ground state.", "In its magnetic order, a distortion shifts atoms by up to 0.02 Å, which is averaged out in the structure that is given."]}, "run_times": {"this_property": ["HSE06 single point with band energies, 2 runs (16 atoms, 18 k-points, bands at 6 k-points, spin-polarised): 27 to 31 min each on 16 vCPUs (Intel Xeon).", "PBEsol+U single point, 2 runs (16 atoms, 8 k-points, spin-polarised): 42 s to 4.4 min each on 4 vCPUs (Intel Xeon).", "PBEsol+U search for the lowest filling of the orbitals (16 atoms, 8 k-points, spin-polarised, light settings): 4.5 min on 4 vCPUs (Intel Xeon).", "Together these used 16 vCPU-hours."]}}